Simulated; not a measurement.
{"formula": "Ra3Np2N6", "space_group": "I4/mmm", "property": "band gap", "method": {"name": "HSE06, without phonons or spin–orbit coupling", "program": "dft", "known_error": "In our tests HSE06 left no gap in two magnets that are measured to have one of about 1 eV or more."}, "notes": ["The calculation keeps the crystal's symmetry, so it could miss a gap that needs orbitals or charges to order, or atoms to pair.", "The remaining notes are on the crystal's structure and ground state.", "Nearly all the compounds of Ra from which the hull is built are copies of like elements' compounds, so a missing competing phase is likelier than usual.", "A partly filled 5f shell has several states in r²SCAN, and a calculation can end in one that is up to 0.1 eV per atom above the lowest, with another gap and another ranking of the magnetic orders. In our tests, r²SCAN's volumes for metals with moments on uranium, plutonium or americium ran from 6% too small to 15% too large.", "The ground state's moments on neptunium are the spins alone, without the orbital moments that spin–orbit coupling brings. The real moments on neptunium, and their order, may be quite different, and in many such metals they vanish.", "DFT can miss strong correlation in the 5f bands of neptunium, so the real states at the Fermi level may be quite different.", "r²SCAN can give a metal moments that are too large, or that the real one lacks, and can choose the wrong order."], "values": {"band_gap_eV": 0.0}, "structure": {"cell": {"a": 4.335, "c": 23.081}, "sites": [["Ra", "2a", 0, 0, 0], ["Ra", "4e", 0, 0, 0.1865], ["Np", "4e", 0, 0, 0.4024], ["N", "4e", 0, 0, 0.3167], ["N", "8g", 0, 0.5, 0.091]], "relaxed_in": "r²SCAN", "starting_structure": "a guess, made by putting other elements into another crystal's structure, with its cell estimated from like compounds, by learned potentials and a fit to DFT's volumes"}, "ground_state": {"method": "r²SCAN", "program": "dft", "energy_above_hull_meV_per_atom": 36, "band_gap_eV": 0.0, "band_gap_with_spin_orbit_eV": 0.0, "magnetic_order": "antiferromagnetic"}, "run_times": {"this_property": ["HSE06 single point with band energies (22 atoms, 15 k-points, bands at 3 k-points, spin-polarised): 12 min on 32 vCPUs (Intel Xeon).", "PBEsol+U single point, 5 runs (22 atoms, 9 k-points, spin-polarised): 29 to 62 s each on 4 vCPUs (Intel Xeon), summing to 3.4 min.", "PBEsol+U search for the lowest filling of the orbitals (22 atoms, 9 k-points, spin-polarised, light settings): 3.7 min on 4 vCPUs (Intel Xeon).", "HSE06 single point (22 atoms, 15 k-points, spin-polarised): 7.1 min on 32 vCPUs (Intel Xeon).", "Together these used 10 vCPU-hours."]}}